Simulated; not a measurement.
{"formula": "NiI2", "space_group": "R-3m", "property": "refractive index and optical absorption", "method": {"name": "r²SCAN+U+rVV10 by independent particles, moved to HSE06's gap, without excitons, local fields, phonons or spin–orbit coupling", "program": "dft", "known_error": "We have no test on magnets, and in our tests on 54 other crystals with direct gaps over 1.2 eV, it missed the refractive index measured below the gap by 3% on average."}, "notes": ["In a magnet one shift for all transitions is crude, and those within an ion's own shell, which colour many such crystals, are missing. Local fields would lower the index and the absorption most for light polarised perpendicular to its layers. In our tests on four layered semiconductors, that index less the one within the layers was 0.2 to 0.6 too high, so a large birefringence may be half the real one, and a small one many times too small or of the wrong sign. If p, d or f levels of I form a band edge, spin–orbit coupling mixes them, which can brighten a weak or forbidden transition, though not one that parity forbids.", "Spin–orbit coupling, which is left out, narrows the band gap by an estimated 0.34 eV, and may move the onsets by as much. A solar cell's efficiency could be far from this one.", "The onsets share the error of HSE06's gap. In our tests on 44 magnetic insulators of 3d metals, HSE06 missed the measured gap, mostly an edge of absorption, by 0.7 eV on average, and was usually too wide.", "The remaining notes are on the crystal's structure and ground state.", "In our tests on five chlorides and bromides, the gap in r²SCAN with a U was up to 1.5 eV too narrow.", "With spin–orbit coupling a gap in r²SCAN+U+rVV10 is usually too narrow, so it needn't be nearer the real one than the gap without.", "r²SCAN+U+rVV10 can choose the wrong magnetic order, or give one to a crystal that really has none."], "values": {"refractive_index_at_long_wavelengths": 2.39, "electronic_permittivity": 5.69, "refractive_index_at_589_nm": 2.59, "refractive_index_at_589_nm_by_polarisation": {"across c": 2.62, "along c": 2.51}, "birefringence_at_long_wavelengths": 0.094, "birefringence_at_589_nm": 0.117, "abbe_number": null, "onset_of_direct_absorption_at_1_per_μm_eV": 2.73, "onset_above_band_gap_eV": 0.37, "onset_of_direct_absorption_at_10_per_μm_eV": 2.9, "direct_absorption_at_589_nm_per_μm": 0, "efficiency_of_an_ideal_solar_cell_0.5_μm_thick_by_direct_absorption_percent": 8.1}, "structure": {"cell": {"a": 3.948, "c": 19.913}, "sites": [["Ni", "3a", 0, 0, 0], ["I", "6c", 0, 0, 0.2555]], "relaxed_in": "r²SCAN+U+rVV10 (U = 2.4 eV on Ni)", "starting_structure": "a calculated one from the Materials Project"}, "ground_state": {"method": "r²SCAN+U+rVV10", "program": "dft", "energy_above_hull_meV_per_atom": 0, "magnetic_order": "antiferromagnetic"}, "notes_on_the_results": {"notes": ["Every transition is moved up by 0.73 eV, which makes the least direct gap 2.54 eV, as in HSE06. The band gap in HSE06 is 2.37 eV, and without phonons nothing is absorbed between the two.", "The transition across r²SCAN+U+rVV10's least direct gap is forbidden or nearly so: its Kane energy 2|p|²/m is under 0.01 eV. The first transition at that point whose mean Kane energy is 1 eV or more lies 0.57 eV higher.", "The polarisations' onsets lie close together: their spread, from where one reaches 1 per μm to where all do, is 0.03 eV.", "Up to 10 eV, the mean ε₂, smoothed, has peaks of 6.0 at 3.3 eV, 3.6 at 4.6 eV, 9.1 at 6.6 eV and 7.8 at 7.7 eV.", "The mean index rises by 0.2627 from 656 to 486 nm, for an Abbe number of 6.0, which doesn't count, since the crystal absorbs at or near those wavelengths.", "Sunlight (AM1.5G) offers 8.0 mA/cm² above the band gap of 2.37 eV, of which a film 500 nm thick on a mirror, with no reflection at its front, absorbs 4.3 by direct transitions. With only the radiative loss of a perfect absorber with that gap, a film's efficiency would be 8.1%."]}, "run_times": {"this_property": ["HSE06 single point with band energies (6 atoms, 49 k-points, bands at 7 k-points, spin-polarised): 26 s on 16 vCPUs (AMD EPYC).", "r²SCAN+U+rVV10 single point with independent-particle optics, 2 runs (6 atoms, 256 k-points, spin-polarised): 44 s (1 k-point for the optics, 22 empty bands) and 7.3 min (43 empty bands) on 4 vCPUs (AMD EPYC).", "Together these used 39 vCPU-minutes."]}}